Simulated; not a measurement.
{"formula": "Li2MgSi", "space_group": "P-43m", "property": "point defect", "of": {"defect": "Mg vacancy", "site": ["Mg", "3c", 0, 0.5, 0.5]}, "method": {"name": "HSE06 supercell at one k-point, with the atoms held where r²SCAN left them after a search in PBEsol, and corrected for its size", "program": "VASP 6.6.1, with our DFT code for the band gap and the permittivities, and pydefect 0.10.1 for the correction"}, "notes": ["Only the nearest neighbours are listed, so longer bonds may be left out.", "A shallow level's depth isn't the hybrid's own, since the model takes its mass and permittivity from the study in r²SCAN.", "The remaining notes are on the crystal's structure and ground state.", "A real form can lie above another if it is made at high pressure or temperature. DFT can also misrank two forms, as r²SCAN puts rutile above anatase, and hcp Co above bcc."], "caution": "Some of these results are doubtful; see the notes after them.", "values": {"host_band_gap_eV": 0.49, "stable_charges": [0, -1, -2], "transition_levels": [{"charges": "0/-1", "above_valence_band_eV": 0.0, "below_conduction_band_eV": 0.49, "kind": "shallow acceptor"}, {"charges": "-1/-2", "above_valence_band_eV": 0.02, "below_conduction_band_eV": 0.47, "kind": "shallow acceptor"}]}, "structure": {"cell": {"a": 6.348}, "sites": [["Li", "1a", 0, 0, 0], ["Li", "3d", 0.5, 0, 0], ["Li", "4e", 0.227, 0.227, 0.227], ["Mg", "1b", 0.5, 0.5, 0.5], ["Mg", "3c", 0, 0.5, 0.5], ["Si", "4e", 0.7526, 0.7526, 0.7526]], "relaxed_in": "r²SCAN", "starting_structure": "a calculated one from the Materials Project"}, "ground_state": {"method": "r²SCAN", "program": "our DFT code", "energy_above_hull_meV_per_atom": 7, "magnetic_order": "none"}, "notes_on_the_results": {"notes": ["Charges from +4 to −2 were calculated, in a supercell of 64 atoms whose images lie 11.0 Å apart. There, at one mean-value k-point, away from Γ, VASP relaxed 24 defect structures with PBEsol, and then, with r²SCAN, the best at each charge that the defect held. A relaxation stops, often at its first step in the second functional, once it is predicted to gain under 4 meV more in the first or 8 meV in the second, and that gain is counted. One that runs out of steps may have up to 50 meV left. The size correction (after Kumagai and Oba) uses a static permittivity of 25, from our DFT code's perturbation theory with r²SCAN. That functional gives this crystal a direct gap of only 0.46 eV, so the permittivity is a rough one, from a coarse k-mesh that avoids the points of high symmetry. Of two sites it is on the one that is lowest at a charge of −2, by 0.58 eV in PBEsol. Its other charges were started only there, and on another site its levels may differ.", "VASP then ran HSE06 on two of the defect's structures and on the perfect cell, with the atoms held. Those are the states that were stable in r²SCAN or might become so, and the hybrid hasn't tested any other charge. The valence-band top is the perfect cell's highest level, moved by r²SCAN's step from its k-point to the true top, and the gap of 0.5 eV is HSE06's by our DFT code.", "As the Fermi level rises through the gap, the defect's charge goes from 0 to −1, then −2. (0/−1) is shallow: no deeper state of its hole was found, and a hydrogen-like model with a calculated band mass of 0.27 free-electron masses binds it by under 0.01 eV. (−1/−2) is shallow: no deeper state of its hole was found, and a hydrogen-like model with a calculated band mass of 0.27 free-electron masses binds it by roughly 0.023 eV. No positive state was found to be stable in the gap.", "Counting from the valence-band top, the study from r²SCAN's energies, in the same gap, has (0/−1) shallow, under 0.01 eV from the valence-band top by a hydrogen-like model; (−1/−2) shallow, about 0.023 eV from the valence-band top by a hydrogen-like model.", "At a charge of −2, one Li atom nearby moves 1.1 Å towards the site, and then has 6 Li at 2.66 to 2.89 Å, 3 Si at 2.68 to 2.74 Å and 3 Mg at 2.78 to 3.17 Å, while 3 other Li atoms move 1.1 Å towards the site.", "In HSE06 some of the charge is in a band at a charge of −1, so that state is left out.", "It didn't settle on every site, so a lower one may have been missed. At a charge of 0 or above, the vacancy's holes can bond the anions around it in many ways. So further starting structures brought those anions together, or moved one towards the empty site. The most promising new structures, if any, were also relaxed in r²SCAN, and count where it finds them clearly lower. A still lower one isn't ruled out.", "These further numbers aren't settled. A state at a charge of −1 isn't counted, since some of the charge is in a band. If it is counted, then by HSE06's own states, at −1 and −2, (−1/−2) lies 0.21 eV inside the valence band. The energy of so spread a hole depends on the cell. At its one k-point, the perfect crystal's highest filled level lies 0.56 eV below the valence-band top, and the hole gains up to 0.13 eV by exchange with itself.", "The remaining notes are on the crystal's structure and ground state.", "The crystal lies 7 meV per atom above another structure of this formula, one from our own calculations in space group P6_3mc.", "In r²SCAN, a gap as narrow as this crystal's is often half the real one, or less."], "on_the_method": {"known_error": "This sort of defect wasn't checked systematically, but donors' levels deeper than 0.1 eV were 0.3 eV from measured ones on average, and anion vacancies' 0.5 eV."}}, "run_times": {"this_property": ["Our DFT code, r²SCAN single point (16 atoms, 54 k-points): 8 s on 4 vCPUs (AMD EPYC).", "Our DFT code, HSE06 single point with band energies (16 atoms, 54 k-points, bands at 2 k-points): 37 s on 16 vCPUs (AMD EPYC).", "Our DFT code, r²SCAN single point with band energies (16 atoms, 5×5×5 k-mesh, bands at 4 k-points): 8 s on 4 vCPUs (AMD EPYC).", "Our DFT code, r²SCAN DFPT permittivity and Born charges with their ground state (16 atoms, 32 k-points): 2.0 min on 4 vCPUs (AMD EPYC).", "Our DFT code, r²SCAN DFPT Γ-point phonons with their ground state (16 atoms, 32 k-points): 2.8 min on 16 vCPUs (AMD EPYC).", "pydefect, finite-size charge corrections, 28 runs: 1 to 3 s each on 4 vCPUs (AMD EPYC), summing to 60 s.", "Its runs, timed or not, include those on the perfect crystal, and the semilocal search for the defect's structures."]}}